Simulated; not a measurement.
{"formula": "CdSnP2", "space_group": "I-42d", "property": "lattice thermal conductivity", "of": {"temperature_K": 300}, "method": {"name": "the phonons' Boltzmann equation with three-phonon, four-phonon and isotope scattering, and wave-like tunnelling between branches, on forces from r²SCAN+rVV10", "program": "The DFT code, phono3py 4.13 and FourPhonon 1.3, with our own scripts for the force constants", "known_error": "In our test of r²SCAN near 300 K on 44 crystals that are bonded in three dimensions, it lay typically 13% above single crystals' measured values and 50% above polycrystals', and one in ten was off by a factor of 2."}, "notes": ["The crystal is taken as perfectly ordered, and any mixing of its elements on one kind of site, as in a solid solution, would usually lower the conductivity, and greatly if their masses differ widely.", "The conductivity is a mean over directions, for the perfect lattice as it is at 0 K, whether or not that survives to this temperature.", "The force constants were fitted to the forces in 140 randomly displaced supercells, with Born charges found by perturbation theory with r²SCAN.", "The strongest bonds set the cubic forces' share, which says little of a loosely held atom.", "The carriers' medians are weighted by the heat that each mode carries, and that of the free path needn't be the product of the other two. These medians follow whichever modes still carry the heat, so more scattering can raise them.", "Branches are counted from the lowest at each wavevector.", "The phonons' mesh has 1,210 wavevectors, and a listed mode's share of the heat is that of all its equivalent wavevectors together. The modes nearest Γ also stand for the longer waves that the mesh misses, so their shares, and those of the lowest frequencies, depend on the mesh. The four-phonon rates are sampled at random, so the lifetime and share of a mode that is scattered mostly that way can be far off.", "Tunnelling between branches is in the conductivity, and is left out of the shares of the heat and of the medians. Tunnelling isn't calculated again for any figure in grains, with one isotope or without four-phonon scattering.", "The grains' walls are taken to scatter every phonon.", "Wavevectors q are in the reciprocal axes of the conventional cell.", "The values leave out spin–orbit coupling."], "caution": "The crystal's structure or ground state is in some doubt; see the notes after the results.", "structure": {"cell": {"a": 5.911, "c": 11.551}, "sites": [["Cd", "4a", 0, 0, 0], ["Sn", "4b", 0, 0, 0.5], ["P", "8d", 0.2571, 0.25, 0.125]], "relaxed_in": "r²SCAN+rVV10", "starting_structure": "a calculated one from the Materials Project"}, "values": {"conductivity_W_per_m_K": 17, "conductivity_by_axis_W_per_m_K": {"a": 17, "b": 17, "c": 17}, "isotopically_pure_conductivity_W_per_m_K": 17, "conductivity_in_100_nm_grains_W_per_m_K": 5.6, "lattice_thermal_diffusivity_mm2_per_s": 11, "isochoric_heat_capacity_MJ_per_m3_K": 1.49, "heat_carriers": {"median_free_path_nm": 320, "median_speed_km_per_s": 2.4, "median_lifetime_ps": 130, "percent_of_heat_capacity_that_carries_half_the_heat": 0.72}, "frequency_below_which_heat_is_carried_cm-1": {"50%": 37, "90%": 90}, "percent_of_heat_by_frequency_cm-1": {"0 to 20": 14, "20 to 40": 43, "40 to 60": 23, "60 to 80": 8, "80 to 100": 5, "100 to 120": 4, "over 120": 4}, "percent_of_heat_by_branch": {"1": 28, "2": 29, "3": 22, "4": 2, "5": 2, "6": 2, "7 to 24": 15}, "modes_that_carry_the_most_heat": [{"branch": 3, "at": "q = (1/11, 0, 0)", "equivalent_wavevectors": 4, "frequency_cm-1": 23, "speed_km_per_s": 4.4, "lifetime_ps": 360, "percent_of_heat": 5.0}, {"branch": 3, "at": "q = (1/11, 0, 1/5)", "equivalent_wavevectors": 8, "frequency_cm-1": 37, "speed_km_per_s": 4.6, "lifetime_ps": 170, "percent_of_heat": 4.6}, {"branch": 2, "at": "q = (1/11, 0, 0)", "equivalent_wavevectors": 4, "frequency_cm-1": 15, "speed_km_per_s": 2.7, "lifetime_ps": 690, "percent_of_heat": 3.7}, {"branch": 3, "at": "q = (1/11, 1/11, 0)", "equivalent_wavevectors": 4, "frequency_cm-1": 34, "speed_km_per_s": 4.6, "lifetime_ps": 250, "percent_of_heat": 3.3}, {"branch": 3, "at": "q = (0, 0, 1/5)", "equivalent_wavevectors": 2, "frequency_cm-1": 25, "speed_km_per_s": 4.3, "lifetime_ps": 360, "percent_of_heat": 2.8}, {"branch": 2, "at": "q = (1/11, 0, 1/5)", "equivalent_wavevectors": 8, "frequency_cm-1": 23, "speed_km_per_s": 2.8, "lifetime_ps": 250, "percent_of_heat": 2.6}, {"branch": 1, "at": "q = (1/11, 0, 0)", "equivalent_wavevectors": 4, "frequency_cm-1": 14, "speed_km_per_s": 2.7, "lifetime_ps": 480, "percent_of_heat": 2.4}, {"branch": 1, "at": "q = (1/11, 0, 1/5)", "equivalent_wavevectors": 8, "frequency_cm-1": 15, "speed_km_per_s": 1.9, "lifetime_ps": 480, "percent_of_heat": 2.4}], "heat_capacity_weighted_anharmonic_linewidth_percent_of_frequency": 0.48, "cubic_forces_at_classical_thermal_displacements_percent_of_harmonic": 18, "four_phonon_percent_of_heat_carrying_phonons_scattering": 18, "tunnelling_percent_of_conductivity": 1}, "measured": ["Measured: thermal conductivity 14 W/(m K) (chalcopyrite, 300 K)."], "ground_state": {"method": "r²SCAN+rVV10", "program": "dft", "energy_above_hull_meV_per_atom": 0, "magnetic_order": "none"}, "notes_on_the_results": {"notes": ["The conductivity would be 27% higher without four-phonon scattering, and 1% lower in the relaxation-time approximation.", "Our own correction for the longest sound waves, which phono3py's mesh samples poorly, gives 14% of the conductivity.", "A separate calculation of its harmonic spectrum, by frozen waves, found no imaginary mode at its own wavevectors.", "The remaining notes are on the crystal's structure and ground state.", "At its size, the gap in r²SCAN+rVV10 is typically 20 to 40% too narrow, by our tests, and can be under half the real one."]}, "run_times": {"this_property": ["Drawing of randomly displaced supercells: 1 s on 4 vCPUs (AMD EPYC).", "r²SCAN+rVV10 single point, 116 runs: from 10 s (24 atoms, 18 k-points) to 68 s (40 atoms, 12 k-points) on 16 vCPUs, summing to 48 min.", "r²SCAN+rVV10 single point, 28 runs (24 atoms): from 29 s (9 k-points) to 47 s (12 k-points) on 4 vCPUs, summing to 19 min.", "r²SCAN DFPT permittivity and Born charges with their ground state, 2 runs (8 atoms): 2.6 min (147 k-points, 256-point k-mesh for the field's response in a reduced basis) and 11 min (432 k-points, 1,512-point k-mesh for the field's response in a reduced basis) on 16 vCPUs (Intel Xeon).", "phono3py and FourPhonon, phonon Boltzmann transport with three-phonon scattering and randomly sampled four-phonon processes, after a fit of force constants to given forces (8 atoms, 1,210 three-phonon q-points): 2.9 min on 16 vCPUs (Intel Xeon).", "Together these used 19 vCPU-hours."]}}